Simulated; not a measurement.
{"formula": "SrZnOSe", "space_group": "Cmc2_1", "property": "Raman spectrum", "method": {"name": "harmonic modes at Γ, from force constants, Born charges and Raman tensors by perturbation theory in r²SCAN, with Placzek's formula for a powder's areas at 532 nm and 300 K, off resonance", "program": "The DFT code, with our own scripts for the modes, their symmetries and their areas", "known_error": "In our tests on 40 insulators, half of 110 measured Raman lines were met within 1.4%, and nine in ten within 7%; the line of largest area was the one that is measured strongest in 8 of 10 crystals (whose spectra we took from memory), and no efficiency was set against a measured one."}, "notes": ["Strongest means of largest area. Widths aren't calculated, and a narrow line may stand taller.", "Only a few kinds of bond are examined in naming a mode's motion, so it may also stretch others.", "Stability away from Γ wasn't calculated.", "The remaining notes are on the crystal's structure and ground state.", "The gap in r²SCAN is typically 20 to 30% too narrow, by our tests."], "caution": "Some of these results are doubtful; see the notes after them.", "values": {"lines_allowed_by_symmetry": 21, "strongest_line_cm-1": 201, "strongest_line_percent_of_area": 17, "strongest_line_efficiency_1e-9_per_cm_per_sr": 32, "total_efficiency_1e-9_per_cm_per_sr": 190, "lines": [{"frequency_cm-1": 46, "symmetry": "A1", "area_percent_of_strongest": null, "kinetic_energy_and_motion": "Sr 39%, Se 30%, Zn 26%"}, {"frequency_cm-1": 78, "symmetry": "B2", "area_percent_of_strongest": 11, "kinetic_energy_and_motion": "Sr 49%, Se 44%"}, {"frequency_cm-1": 84, "symmetry": "A2", "area_percent_of_strongest": 37, "kinetic_energy_and_motion": "Sr 58%, Se 22%, Zn 15%"}, {"frequency_cm-1": 92, "symmetry": "A2", "area_percent_of_strongest": 94, "kinetic_energy_and_motion": "Zn 36%, Sr 33%, Se 28%"}, {"frequency_cm-1": 116, "symmetry": "B1", "area_percent_of_strongest": 4, "kinetic_energy_and_motion": "Sr 58%, Se 26%, Zn 15%"}, {"frequency_cm-1": 120, "symmetry": "B2", "area_percent_of_strongest": 9, "kinetic_energy_and_motion": "Sr 52%, Se 37%"}, {"frequency_cm-1": 125, "symmetry": "A1", "area_percent_of_strongest": 60, "kinetic_energy_and_motion": "Sr 48%, Se 35%, Zn 15%"}, {"frequency_cm-1": 136, "symmetry": "A1", "area_percent_of_strongest": 51, "kinetic_energy_and_motion": "Zn 44%, Se 31%, Sr 19%"}, {"frequency_cm-1": 156, "symmetry": "B1", "area_percent_of_strongest": 6, "kinetic_energy_and_motion": "Zn 58%, Se 41%"}, {"frequency_cm-1": 158, "symmetry": "B2", "area_percent_of_strongest": 11, "kinetic_energy_and_motion": "Zn 49%, Se 26%, Sr 24%"}, {"frequency_cm-1": 160, "symmetry": "A2", "area_percent_of_strongest": "<1", "kinetic_energy_and_motion": "Se 50%, Zn 49%"}, {"frequency_cm-1": 175, "symmetry": "A1", "area_percent_of_strongest": 31, "kinetic_energy_and_motion": "Se 49%, Sr 46%"}, {"frequency_cm-1": 184, "symmetry": "B2", "area_percent_of_strongest": 42, "kinetic_energy_and_motion": "Se 59%, Sr 21%, Zn 19%"}, {"frequency_cm-1": 201, "symmetry": "A1", "area_percent_of_strongest": 100, "kinetic_energy_and_motion": "Zn 66%, Se 22%"}, {"frequency_cm-1": 218, "symmetry": "B2", "area_percent_of_strongest": 9, "kinetic_energy_and_motion": "Zn 70%, Sr 18%"}, {"frequency_cm-1": 326, "symmetry": "A2", "area_percent_of_strongest": 60, "kinetic_energy_and_motion": "O 91%"}, {"frequency_cm-1": 334, "symmetry": "B1", "area_percent_of_strongest": 26, "kinetic_energy_and_motion": "O 92%"}, {"frequency_cm-1": 352, "symmetry": "A1", "area_percent_of_strongest": 36, "kinetic_energy_and_motion": "O 91%"}, {"frequency_cm-1": 407, "symmetry": "B2", "area_percent_of_strongest": 2, "kinetic_energy_and_motion": "O 83%, Zn 16%; stretches Zn–O"}, {"frequency_cm-1": 512, "symmetry": "A1", "area_percent_of_strongest": 4, "kinetic_energy_and_motion": "O 89%; stretches Zn–O"}, {"frequency_cm-1": 540, "symmetry": "B2", "area_percent_of_strongest": "<1", "kinetic_energy_and_motion": "O 95%; stretches Zn–O"}], "optical_modes_by_where_symmetry_allows_them": {"Raman": "4A2", "Raman and infrared": "7A1 + 3B1 + 7B2"}, "mean_electronic_permittivity": 4.6}, "structure": {"cell": {"a": 4.055, "b": 13.526, "c": 6.13}, "sites": [["Sr", "4a", 0, 0.1484, 0], ["Zn", "4a", 0, 0.4393, 0.0967], ["O", "4a", 0, 0.4432, 0.4184], ["Se", "4a", 0, 0.1629, 0.4999]], "relaxed_in": "r²SCAN", "starting_structure": "a calculated one from the Open Quantum Materials Database"}, "ground_state": {"method": "r²SCAN", "program": "dft", "energy_above_hull_meV_per_atom": 21, "magnetic_order": "none"}, "notes_on_the_results": {"notes": ["Its lines under 50 cm⁻¹ aren't counted among the strongest, in the shares or in the efficiencies. They lie close to the laser's own line, and their areas go nearly as the inverse square of an unsure frequency. As calculated, and in percent of the strongest line above 50 cm⁻¹, the area is 136 at 46 cm⁻¹.", "The line at 92 cm⁻¹ is 94% as strong as the strongest, so a small error could make them change places.", "In the vibration at 201 cm⁻¹, with the largest move of an atom taken as 0.1 Å, the first-order changes of length include +0.04 Å for Zn–O (1.93 to 1.97 Å long), +0.02 Å for Sr–O (2.43 Å long), −0.09 Å for Zn–Se (2.52 Å long) and −0.04 to +0.03 Å for Sr–Se (3.07 to 3.26 Å long, and changing most at 3.07).", "With a least direct gap of only 2.63 eV in r²SCAN, the Raman strengths are rough, and in our test a gap of 1.2 eV gave ZnO the wrong strongest line. They grow fast as a gap narrows, so any error in the gap shows in them, and a laser of 2.33 eV that is near the real gap, or above it, gives other strengths, by resonance.", "Polar modes are given at their transverse frequencies, with only the Raman area that is scattered within about 15 cm⁻¹ of those. Their longitudinal and oblique waves scatter at other frequencies, up to 579 cm⁻¹, and are left out of the lines, the total and the shares.", "The remaining notes are on the crystal's structure and ground state.", "Another structure of this formula, one from OQMD in space group P6_3mc, lies 21 meV per atom below the crystal."]}, "run_times": {"this_property": ["r²SCAN DFPT Γ-point phonons, permittivity and Born charges with their ground state (8 atoms, 120 k-points, further k-points of its own for the field's response): 77 s on 16 vCPUs (Intel Xeon).", "r²SCAN DFPT Raman tensors and χ⁽²⁾ with their ground state (8 atoms, 144 k-points, 486-point k-mesh for the density and further k-points of its own for the field's response): 87 s on 16 vCPUs (AMD EPYC).", "Together these used 44 vCPU-minutes."]}}